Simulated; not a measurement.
{"formula": "Be0.25Mn0.75Se", "space_group": "F-43m", "property": "random alloy", "of": {"alloy": "Be1-xMnxSe", "x": 0.75}, "method": {"name": "r²SCAN on a special quasirandom cell of 64 atoms, at 0 K and without the entropy of mixing; the gap is HSE06's without spin–orbit coupling, from that cell's highest filled level to its lowest empty one", "program": "The DFT code, and icet 4.0 for the arrangement", "known_error": "In our tests on eight chalcogenides of divalent manganese, HSE06 missed the measured gap by 0.3 eV on average, and was about 1 eV too narrow in the one oxide."}, "notes": ["The gap is that of one small arrangement, whose outermost levels may lie on a few atoms, so it can differ in a larger cell.", "The cell's spins were started in the antiferromagnetic order that was found for MnSe. No other start was tried, so a lower state may exist, and a real alloy's spins may be disordered. The mixing energy is taken from each end member's own lowest state, which for BeSe has no moments.", "Without a U, r²SCAN's gap in a compound with moments on an open d shell can be several times too narrow, or missing.", "r²SCAN can choose the wrong magnetic order for an end member, or give one to a crystal that really has none.", "The distances are means over each shared site's 4 nearest atoms.", "The formation energy is relative to hcp Be, antiferromagnetic δ-Mn (lower in r²SCAN than its usual form) and trigonal Se.", "Our list of phases has no other structure of this formula, so none was compared."], "values": {"band_gap_eV": 3.09, "mixing_energy_meV_per_atom": 32.4, "interaction_parameter_eV_per_shared_site": 0.346, "formation_energy_eV_per_atom": -0.908, "net_spin_moment_μB_per_atom": 0.0, "mean_sizes_of_spin_moments_in_atomic_spheres_μB": {"Mn": 4.23}, "density_g_per_cm3": 4.47, "volume_Å3_per_atom": 22.75, "volume_above_vegards_law_percent": -0.2, "mean_nearest_neighbour_distances_Å": {"Be–Se": 2.28, "Mn–Se": 2.52}}, "structure": {"cell": {"a": 5.668}, "sites": [[{"Be": 0.25, "Mn": 0.75}, "4a", 0, 0, 0], ["Se", "4c", 0.25, 0.25, 0.25]], "relaxed_in": "r²SCAN", "starting_structure": "one between the relaxed BeSe and MnSe, both begun in the structure of BeSe, which is a calculated one from the Materials Project"}, "ground_state": {"method": "r²SCAN", "program": "dft", "energy_above_hull_meV_per_atom": 32}, "notes_on_the_results": {"notes": ["The structure is the supercell's average, in BeSe's symmetry, and the atoms lie up to 0.34 Å from its sites. A learned potential took the relaxation's first steps, and DFT finished it.", "The MnSe on the hull lies 40 meV per atom below its usual form, which is in space group Fm-3m (COD 1541251)."]}, "run_times": {"this_property": ["r²SCAN single point, 16 runs: from 3 s (2 atoms, 7×7×7 k-mesh, spin-polarised) to 18 s (8 atoms, 256 k-points, spin-polarised) on 4 vCPUs, summing to 2.1 min.", "r²SCAN single point (64 atoms, 36 k-points, spin-polarised): 2.6 min on 16 vCPUs (AMD EPYC).", "r²SCAN relaxation, 5 runs: from 5 s (2 atoms, 7×7×7 k-mesh, 4 steps) to 14 s (8 atoms, 75 k-points, spin-polarised, 4 steps) on 4 vCPUs, summing to 45 s.", "r²SCAN relaxation (64 atoms, 8 k-points, spin-polarised, 4 steps): 2.0 min on 16 vCPUs (AMD EPYC).", "r²SCAN single point with band energies, 3 runs: from 5 s (2 atoms, 7×7×7 k-mesh, bands at 68 k-points) to 39 s (8 atoms, 256 k-points, bands at 20 k-points, spin-polarised) on 4 vCPUs, summing to 52 s.", "r²SCAN single point with band energies, 3 runs (spin-polarised): from 11 s (8 atoms, 256 k-points, bands at 50 k-points) to 12 min (64 atoms, 36 k-points, bands at 57 k-points) on 16 vCPUs (AMD EPYC), summing to 17 min.", "The learned potential PET-OMat, first guess at the structure, which DFT may not use (2 atoms): 11 s on 4 vCPUs (AMD EPYC).", "The learned potential PET-OMat, relaxations of the shaken end members, with the choice of their supercell (64 atoms): 17 s on 4 vCPUs (Intel Xeon).", "icet and the learned potential PET-OMat, search for a special quasirandom structure, and its relaxation to start DFT from (64 atoms): 31 s on 4 vCPUs (AMD EPYC).", "HSE06 single point with band energies (64 atoms, 4 k-points, bands at 1 k-point, spin-polarised): 4.7 min on 32 vCPUs (AMD EPYC).", "Together these used 8.7 vCPU-hours.", "Its runs, timed or not, include those on its pure end members."]}}